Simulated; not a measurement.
{"fragment": "COH", "formula": "CHO", "face": "NiAl(100)", "about": "Part of a network of reactions for the thermal atomic layer deposition of NiAl on itself. The slab was cut from the crystal at rev-vdW-DF2's lattice (a = 2.881 Å), and is 8.6 Å thick, with its lowest 57% of atoms held and Al outermost. In rev-vdW-DF2 its surface energy is 26% above that of the lowest face that was tried, (110), at chemical potentials midway between those of the film's equilibria with its two neighbouring solids. In rev-vdW-DF2's tests of this slab with Cl, CO and an adatom, a finer k-mesh than the energies' moved an energy of adsorption by up to 0.02 eV (1.4%), a wider cell (where the site was the same) by 0.007 eV (0.4%), and more held layers by 0.03 eV (1.9%), where the percentages are of those energies' mean size.", "method": "Plane-wave PAW DFT. rev-vdW-DF2 made the structures and vibrations, from starts that learned potentials proposed, and r²SCAN+rVV10, optB88-vdW and RPBE are single points on those structures. optB88-vdW is close kin to rev-vdW-DF2, so their agreement shows little, and RPBE has no dispersion, so it binds large fragments too weakly. A star marks what is adsorbed. Each fragment is alone in its cell on a clean face, where a film that grows is crowded and rough. Energies are electronic, with no zero-point energy unless they say so. The slab is Al48Ni36, with its lowest 48 atoms held, in a cell of 1.00 nm² by 25 Å, with a dipole correction. Its k-mesh is 2×2 shifted for structures and 3×3 shifted for energies, which are extrapolated from a Gaussian smearing of 0.2 eV. Each energy had a search for lower electronic states. rev-vdW-DF2's also tested for a magnet, and the other methods have spin only where it found one. Free molecules and solids were relaxed in rev-vdW-DF2 too, in cells and meshes of their own, and each method has one cutoff for them and the slab. Atoms count as bonded within 1.22 times the sum of their covalent radii plus 0.1 Å, and hollows of different stacking aren't told apart. Wavenumbers are with the slab held still, so by the reduced mass the stretch of a bond to one of its atoms is too low, by up to about half where that atom is much the lighter.", "search": "The learned potential PET-MAD relaxed 40 starts, which were made by docking it at random sites. It then tried 16 changes to the lowest. Another learned potential relaxed 96 more starts. DFT relaxed 3 of the proposed structures.", "known_errors": ["Against 9 binding energies of H, O and small molecules on Ru, Rh and Ir, derived from measurements, the mean absolute error was 0.33 eV (29% of the mean size) in rev-vdW-DF2, 0.49 (43%) in r²SCAN+rVV10, 0.33 (29%) in optB88-vdW and 0.29 (25%) in RPBE. In rev-vdW-DF2, all of them were too strong. RPBE's error is mostly that of NH₃ and two alkanes, which it binds too weakly or not at all. In rev-vdW-DF2, 7 differences between them of over 0.2 eV (0.61 on average) were 25% off, and 100% had the right sign. So rev-vdW-DF2 missed our pass mark (0.2 eV and 25%, with differences under 50% off and 85% right in sign). Trends between faces are barely tested. No measured case had a halogen, a precursor or a large ligand, or was on Mo or a compound.", "A random 75 early fragments were searched again, about three times as hard and from another seed. In rev-vdW-DF2 that found a state over 0.1 eV lower (3% of a mean formation energy) in 6 of them, by at most 0.8 eV. The larger ones among them had had about 50 to 65 starts on PET-MAD, where later ones have 112."], "formation_energy_eV": {"reaction": "CH4(g) + H2O(g) → COH* + 2.5 H2(g)", "rev-vdW-DF2": 1.72, "r²SCAN+rVV10": 1.94, "optB88-vdW": 1.62, "RPBE": 2.13, "range": "0.51 eV, 28% of their mean size (0.32 eV without RPBE)", "signs": "agree"}, "in_rev-vdW-DF2": {"bonded": "C to 4 Al", "bonds_to_the_slab_Å": {"C1–Al(s)": [2.18, 2.18, 2.19, 2.19]}, "own_bonds_Å": {"C1–O2": 1.42, "O2–H3": 0.97}, "bader_charge_e": -2.02, "bader_charges_e": {"C1": -1.5, "O2": -1.06, "H3": 0.54}, "work_function_eV": {"clean": 4.22, "with_it": 4.21}, "largest_move_of_a_slab_atom_Å": 0.4, "wavenumbers_cm-1": "103 140 158 295 382 405 906 1175 3612", "poses_and_their_eV_above_it_on_the_structures_mesh": [["C to 4 Al", 0.0], ["C to 2 Al", 0.4]], "structure_Å": "C1 0.00 0.00 1.15; O2 -0.06 -0.09 2.57; H3 0.42 0.66 2.96; Al(s) -0.37 1.83 0.00; Al(s) 1.83 0.36 0.00; Al(s) -1.83 -0.36 0.01; Al(s) 0.37 -1.83 0.01"}, "doubts": ["Some of these results are doubtful; see the notes after them."], "notes_on_the_results": {"doubts": ["In DFT 1 of its 3 starts didn't stay whole, and the lowest of those became OH* + C*, so this minimum may be a high and short-lived one, whose energy is no guide to how strongly the face binds it."]}, "run_times": ["a search for a fragment's poses with the learned potential PET-MAD (87 atoms): 178 s on 16 vCPUs (AMD EPYC).", "relaxations with a learned potential, and not DFT (87 atoms): 10 s on one shared H100.", "rev-vdW-DF2 relaxation of a slab, 4 runs (84 to 87 atoms): 53 to 209 s each on 16 vCPUs (AMD EPYC, Intel Xeon).", "rev-vdW-DF2 single point on a slab, with a search for lower electronic states, 3 runs (84 to 87 atoms): 25 to 516 s each on 16 vCPUs (AMD EPYC, Intel Xeon).", "r²SCAN+rVV10 single point on a slab, with a search for lower electronic states, 2 runs (84 to 87 atoms): 118 to 214 s each on 16 vCPUs (AMD EPYC, Intel Xeon).", "optB88-vdW single point on a slab, with a search for lower electronic states, 2 runs (84 to 87 atoms): 37 to 157 s each on 16 vCPUs (AMD EPYC, Intel Xeon).", "RPBE single point on a slab, with a search for lower electronic states, 2 runs (84 to 87 atoms): 58 to 96 s each on 16 vCPUs (Intel Xeon).", "rev-vdW-DF2 force constants of an adsorbate by finite differences in the DFT code (87 atoms): 191 s on 16 vCPUs (AMD EPYC)."]}